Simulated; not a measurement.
{"formula": "BaIn2O4", "space_group": "P2_1/m", "property": "point defect", "of": {"defect": "Sn on In's site", "site": ["In", "2e", 0.8442, 0.25, 0.8883]}, "method": {"name": "HSE06 supercell at one k-point, with the atoms held where r²SCAN left them after a search in PBEsol, and corrected for its size", "program": "VASP 6.6.1, with our DFT code for the band gap and the permittivities, and pydefect 0.10.1 for the correction"}, "notes": ["Charges from +1 to −1 were calculated, in a supercell of 70 atoms whose images lie 10.2 Å apart. There, at one mean-value k-point, away from Γ, VASP relaxed twelve defect structures with PBEsol, and then, with r²SCAN, the best at each charge that the defect held. A relaxation stops, often at its first step in the second functional, once it is predicted to gain under 4 meV more in the first or 8 meV in the second, and that gain is counted. One that runs out of steps may have up to 50 meV left. The size correction (after Kumagai and Oba) uses a static permittivity of 10.5 to 13.6 by axis. Of two sites it is on the one that is lowest at a charge of +1, by 0.01 eV in PBEsol. Its other charges were started only there, and on another site its levels may differ.", "Only the nearest neighbours are listed, so longer bonds may be left out.", "The remaining notes are on the crystal's structure and ground state.", "The gap in r²SCAN is typically 20 to 30% too narrow, by our tests."], "caution": "Some of these results are doubtful; see the notes after them.", "structure": {"cell": {"a": 6.379, "b": 4.352, "c": 8.09, "beta": 101.19}, "sites": [["Ba", "2e", 0.2315, 0.25, 0.4267], ["In", "2e", 0.3457, 0.25, 0.8684], ["In", "2e", 0.8442, 0.25, 0.8883], ["O", "2e", 0.0396, 0.25, 0.6946], ["O", "2e", 0.1454, 0.25, 0.0702], ["O", "2e", 0.5593, 0.25, 0.6895], ["O", "2e", 0.6376, 0.25, 0.0693]], "relaxed_in": "r²SCAN", "starting_structure": "a calculated one from the Open Quantum Materials Database"}, "values": {"host_band_gap_eV": 3.7, "stable_charges": [1, 0], "transition_levels": [{"charges": "+1/0", "above_valence_band_eV": 3.67, "below_conduction_band_eV": 0.03, "kind": "shallow donor"}]}, "ground_state": {"method": "r²SCAN", "program": "our DFT code", "energy_above_hull_meV_per_atom": 0, "magnetic_order": "none"}, "notes_on_the_results": {"notes": ["VASP then ran HSE06 on two of the defect's structures and on the perfect cell, with the atoms held. Those are the states that were stable in r²SCAN or might become so, and the hybrid hasn't tested any other charge. The valence-band top is the perfect cell's highest level, moved by r²SCAN's step from its k-point to the true top, and the gap of 3.7 eV is HSE06's by our DFT code.", "As the Fermi level rises through the gap, the defect's charge goes from +1 to 0. (+1/0) is shallow: no deeper state of its electron was found, and a hydrogen-like model with a calculated band mass of 0.34 free-electron masses binds it by roughly 0.03 eV. No negative state was found to be stable in the gap.", "Counting from the valence-band top, the study from r²SCAN's energies, in the same gap, has (+1/0) shallow, about 0.03 eV from the conduction-band bottom by a hydrogen-like model.", "At a charge of +1, it has 6 O at 2.07 to 2.12 Å, where In had 6 O at 2.15 to 2.20 Å.", "In HSE06 some of the charge is in a band at a charge of 0, so that state is left out.", "At a charge of −1 the extra electrons spread widely from each of the search's usual starting structures that settled in PBEsol, whose conduction band lies too low. So four distorted starting structures were relaxed again at a k-point where that band lies 0.61 eV higher. The lowest structure that kept those electrons localised was relaxed in r²SCAN at the usual k-point, and kept them there too.", "These further numbers aren't settled. A state at a charge of 0 isn't counted, since some of the charge is in a band. If it is counted, then by HSE06's own states, at +1 and 0, (+1/0) lies 0.38 eV inside the conduction band. The energy of so spread an electron depends on the cell. At its one k-point, the perfect crystal's lowest empty level lies 0.70 eV above the conduction-band bottom, and the electron gains up to 0.12 eV by exchange with itself.", "A shallow level's depth isn't the hybrid's own, since the model takes its mass and permittivity from the study in r²SCAN. HSE06 often makes so wide a gap too narrow, by a few tenths of an eV or, in the widest, by over 2 eV, so levels may lie further from one edge or both than is given, and one just inside the true gap may be missed."], "on_the_method": {"known_error": "Twenty donors' levels were 0.13 eV from measured ones on average, but the eight deeper than 0.1 eV were 0.3 off and the worst 1.2."}}, "run_times": {"this_property": ["Our DFT code, r²SCAN single point (14 atoms, 48 k-points): 9 s on 4 vCPUs (AMD EPYC).", "Our DFT code, HSE06 single point with band energies (14 atoms, 50 k-points, bands at 1 k-point): 73 s on 16 vCPUs (AMD EPYC).", "Our DFT code, r²SCAN single point with band energies (14 atoms, 80 k-points, bands at 4 k-points): 11 s on 4 vCPUs (AMD EPYC).", "Our DFT code, r²SCAN DFPT Γ-point phonons, permittivity and Born charges with their ground state (14 atoms, 72 k-points, further k-points of its own for the field's response): 38 s on 16 vCPUs (AMD EPYC).", "pydefect, finite-size charge corrections, 19 runs: 2 to 3 s each on 4 vCPUs (AMD EPYC), summing to 46 s.", "Its runs, timed or not, include those on the perfect crystal, and the semilocal search for the defect's structures."]}}